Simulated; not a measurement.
{"subject": "Diffusion of one Nb adatom on bare InAs(110)", "series": ["Adatoms on bare InAs(110), in which the adatom changes", "Nb adatoms on bare faces of compounds and semiconductors, in which the substrate changes"], "substrate": "The cell has In₃₀As₃₀ and one adatom, in 12.90 × 12.16 Å at 90°, and is 24.6 Å high. The slab was cut from the bulk crystal, with 5 atomic layers and a bare, relaxed back. The lowest 2 are held. Its lattice constants are r²SCAN+rVV10's. The clean slab was relaxed in each semilocal method, also from one random shake, which found nothing lower by over 0.02 eV.", "method": {"r²SCAN+rVV10": "Plane-wave PAW in the DFT code, with a cutoff of 450 eV (the middle of a smooth one), 2 × 2 k-points shifted off Γ, Gaussian smearing of 0.01 eV extrapolated to zero, and a dipole correction. Spin is collinear, with a free moment. Each site and saddle is converged to 0.03 eV/Å on DFT's own forces, and each saddle's DFT curvature along its path is negative or nearly zero, unless a doubt says otherwise. Forces had an SCF tolerance of 1e-6 eV an atom, which is looser than the default. Each energy had the default, and the program's search for lower electronic states.", "rev-vdW-DF2": "Converged in the same way in the same cell, with a cutoff of 420 eV. r²SCAN+rVV10's points didn't give its barriers, so it had a search of its own, from those paths.", "PBEsol": "Converged in the same way in the same cell, with a cutoff of 420 eV. r²SCAN+rVV10's points didn't give its barriers, so it had a search of its own, from those paths.", "HSE06+D3(BJ)": "Single points on r²SCAN+rVV10's structures, at 420 eV, with the search for lower electronic states. D3 has its published weights, under which its coefficients can jump along a path, so the barriers are HSE06's without it. Only each route's highest saddle was repeated.", "search": "The learned potential PET-MAD-S v1.6.0 and then PET-OMat-S v1.0.0, corrected to this case's 109 r²SCAN+rVV10 points, proposed the structures. From 16 unlike places it found 3 sites and traced 7 paths between sites. Exchange with the surface's atoms isn't covered. Every energy here is DFT's, but which sites a saddle joins, and the stability of each point in other directions, rest on that corrected potential. Further rounds let routes stop at minima beneath the surface that lie above the lowest site, but DFT converged no lower route, so the sites and routes are the earlier rounds'.", "left_out": "The energies have no zero-point or thermal part, and no spin–orbit coupling. The cell is neutral, and the surface has no defects but those named."}, "known_errors": ["Against 87 measured barriers on flat faces, mostly of metals, r²SCAN+rVV10's median error is 26% (0.08 eV), more often too high than too low, which misses our mark of 20%. Between cases that share an adatom or a substrate and differ by over 0.1 eV, it has the right order in 169 of 186 pairs, with a mean error of 47% of the mean difference. The measurements have errors too, and those of different laboratories sometimes differ severalfold. Only 9 of them aren't on metals (Ge(001), Si(001), TiO2(110), graphene), and there the median error is 31% (0.09 eV), or 26% in PBEsol.", "Against 26 measured adsorption energies of metal atoms, nearly all on metals, r²SCAN+rVV10's median error is 26% (0.53 eV; always guessing the measured median gives 15%), and it binds too strongly in 21. That misses our mark of 10%.", "A harder search from other starts, begun on another potential, was made for 19 random cases of this sort (4 slower ones, on the less symmetric faces above all, had not ended, and may do worse). It changed 1 of 18 barriers by over 0.03 eV (+0.12 eV), and 3 more had a value in only one of the searches. Rearranged structures are only met by chance, and it met one over 0.1 eV below the usual search's lowest in 4 of those cases. In one its lowest site was 0.1 eV (3%) lower.", "Thicker or wider slabs of this sort weren't tried with an adatom."], "meanings": "An adsorption energy is from the clean slab and the free atom, and is negative where the atom binds. A barrier for hopping is the highest saddle on the lowest route that was found from the adatom's lowest site to a copy of it, less that site's energy. A structure counts as rearranged, and not as a site, if an atom of the slab has left its place, or if the adatom lies over 2 Å below where it would touch the slab from above (by covalent radii).", "doubts": ["Some of these results are doubtful; see the notes after them."], "energies_eV": {"barrier for hopping, in the easiest direction": {"PBEsol": 0.877}, "adsorption energy": {"r²SCAN+rVV10": -3.641, "PBEsol": -4.778, "HSE06+D3(BJ)": -3.673}, "adsorption energy in the rearranged structure": {"r²SCAN+rVV10": -4.567}}, "not_found": ["rev-vdW-DF2 has no barrier for hopping in the easiest direction, as it didn't converge on a saddle at the top of the path.", "The barrier for hopping in the easiest direction isn't given in r²SCAN+rVV10 and HSE06, as r²SCAN+rVV10's lowest route runs below the site from which it starts, by 0.53 eV on the corrected potential, so the atom may be trapped on the way. That route's top lies 0.52 and 0.43 eV above the site.", "rev-vdW-DF2 has no barrier for hopping in any other direction, as the paths that were tried lead down into a rearranged structure.", "PBEsol has no barrier for hopping in any other direction, as the paths that were tried lead down into a rearranged structure.", "The barrier for hopping in any other direction isn't given in r²SCAN+rVV10 and HSE06, as r²SCAN+rVV10's lowest route runs below the site from which it starts, by 0.49 eV on the corrected potential, so the atom may be trapped on the way. That route's top lies 1.18 and 1.15 eV above the site.", "The adsorption energy isn't given in rev-vdW-DF2. Near r²SCAN+rVV10's site it converged to -5.08 eV, in a structure that its search didn't count as a site, and the lowest one that it did count has -3.48 eV."], "agreement_between_methods": ["The adsorption energy spans 1.137 eV among these 3 methods, or 28% of their mean size.", "They agree on the sign of each energy that more than one of them gives."], "sites_and_saddles_in_r²SCAN+rVV10": {"lowest site": {"nearest_neighbours_A": "2 As at 2.64, 1 As at 2.66, 1 In at 2.83, 1 In at 3.10, 1 In at 3.24, 1 In at 3.25", "height_over_the_clean_slab's_outermost_atom_A": -0.12, "most_displaced_atom_of_the_slab": "In, by 0.85 Å", "adatom's_Bader_charge_e": 0.86, "adatom's_Hirshfeld_moment_muB": 2.1, "cell's_moment_muB": 3.0, "highest_filled_and_lowest_empty_level_at_the_sampled_k_points_from_the_vacuum_eV": {"r²SCAN+rVV10": [-4.31, -3.82], "HSE06+D3(BJ)": [-4.41, -3.63]}, "atoms_around_the_adatom_A": "Nb 0.00 0.00 0.00; As 2.10 -1.60 0.00; As -2.11 -1.60 0.00; As -0.01 1.22 -2.37; In 0.00 2.82 0.16; In 0.00 -3.01 -0.75; In 2.15 -0.29 -2.41; In -2.16 -0.30 -2.41"}, "saddle of the hop in the easiest direction, whose barrier isn't given": {"energy_over_the_lowest_site_eV": 0.519, "nearest_neighbours_A": "1 As at 2.50, 1 As at 2.64, 1 In at 2.81, 1 In at 2.94", "height_over_the_clean_slab's_outermost_atom_A": -0.18, "most_displaced_atom_of_the_slab": "In, by 0.91 Å, with its neighbours 1 As at 2.62, 1 As at 2.75, 1 Nb at 2.81 Å", "adatom's_Bader_charge_e": 0.78, "adatom's_Hirshfeld_moment_muB": 2.35, "cell's_moment_muB": 3.0, "highest_filled_and_lowest_empty_level_at_the_sampled_k_points_from_the_vacuum_eV": {"r²SCAN+rVV10": [-4.4, -3.86], "HSE06+D3(BJ)": [-4.53, -3.51]}, "adatom's_rough_share_of_the_motion_along_the_path": 0.87, "atoms_around_the_adatom_A": "Nb 0.00 0.00 0.00; As -1.05 0.53 -2.21; As 1.10 -2.39 0.03; In -1.42 2.41 0.29; In 1.22 -1.12 -2.42; In 2.90 2.38 -0.42; In -1.13 -3.66 -0.52; As -3.19 -2.27 0.22; In -3.19 -1.02 -2.14; As 0.90 3.88 0.25; As 3.26 0.51 -2.26"}, "saddle of the hop in another direction, whose barrier isn't given": {"energy_over_the_lowest_site_eV": 1.177, "nearest_neighbours_A": "1 As at 2.31, 1 In at 2.78, 1 In at 2.81", "height_over_the_clean_slab's_outermost_atom_A": 0.89, "most_displaced_atom_of_the_slab": "As, by 1.66 Å, with its neighbours 1 Nb at 2.31 Å", "adatom's_Bader_charge_e": 0.71, "adatom's_Hirshfeld_moment_muB": 1.09, "cell's_moment_muB": 1.0, "highest_filled_and_lowest_empty_level_at_the_sampled_k_points_from_the_vacuum_eV": {"r²SCAN+rVV10": [-4.86, -3.74], "HSE06+D3(BJ)": [-4.95, -3.46]}, "adatom's_rough_share_of_the_motion_along_the_path": 0.29, "atoms_around_the_adatom_A": "Nb 0.00 0.00 0.00; As 0.48 2.21 -0.46; In 2.35 -0.71 -1.30; In -2.16 -0.64 -1.67; In 0.04 1.97 -3.17; As -4.26 0.69 -0.92"}, "rearranged structure": {"energy_over_the_lowest_site_eV": -0.926, "place": "beneath the surface", "nearest_neighbours_A": "1 As at 2.33, 2 In at 2.69, 2 As at 2.72, 1 In at 2.90", "height_over_the_clean_slab's_outermost_atom_A": -1.38, "most_displaced_atom_of_the_slab": "As, by 2.22 Å, with its neighbours 1 Nb at 2.33 Å", "adatom's_Bader_charge_e": 0.95, "adatom's_Hirshfeld_moment_muB": 0.43, "cell's_moment_muB": 1.0, "highest_filled_and_lowest_empty_level_at_the_sampled_k_points_from_the_vacuum_eV": {"r²SCAN+rVV10": [-4.6, -4.13]}, "atoms_around_the_adatom_A": "Nb 0.00 0.00 0.00; As 0.00 -0.19 2.32; In 2.34 1.03 0.83; In -2.35 1.02 0.83; As 2.10 -1.41 -1.01; As -2.10 -1.41 -1.01; In 0.00 2.79 -0.79; In 0.00 -3.11 -1.01; As 0.00 1.62 -3.21; In 2.15 0.08 -3.18; In -2.16 0.08 -3.18"}}, "in_the_other_searches": {"rev-vdW-DF2": {"lowest site": {"nearest_neighbours_A": "1 As at 2.31, 2 In at 2.79", "size_of_the_adatom's_moment_muB": 1.16}}, "PBEsol": {"lowest site": {"nearest_neighbours_A": "1 As at 2.47, 1 As at 2.49, 1 As at 2.62, 1 In at 2.70, 1 In at 2.90, 2 In at 3.05", "size_of_the_adatom's_moment_muB": 0.44}, "saddle of the easiest hop": {"nearest_neighbours_A": "1 As at 2.37, 1 In at 2.73, 1 In at 2.74", "size_of_the_adatom's_moment_muB": 0.91}}}, "clean_surface": {"band_edges_on_a_Γ_centred_2x2_mesh_from_the_vacuum_eV": {"r²SCAN+rVV10": [-5.1, -4.14], "HSE06+D3(BJ)": [-5.23, -3.97]}, "the_same_at_the_k_points_of_the_adatom's_runs,_which_can_miss_the_edges": {"r²SCAN+rVV10": [-5.4, -3.71], "HSE06+D3(BJ)": [-5.54, -3.54]}}, "free_atom": {"moment_muB": {"r²SCAN+rVV10": 5.0, "rev-vdW-DF2": 5.0, "PBEsol": 5.0, "HSE06+D3(BJ)": 5.0}, "has_fractional_occupations_in": ["rev-vdW-DF2", "PBEsol"]}, "notes_on_the_results": {"doubts": ["In rev-vdW-DF2 another search's lowest site relaxed into a rearranged structure, 0.97 eV under its own. So its barriers are those of a metastable adatom.", "The search met a structure in which the atom has gone beneath the surface, or displaced or reacted with its atoms, and which is 0.93 eV lower in r²SCAN+rVV10, 1.61 eV lower in rev-vdW-DF2 and 0.45 eV lower in PBEsol. So any barriers are those of a metastable adatom, and the barrier to that structure, which wasn't calculated, may be lower.", "In r²SCAN+rVV10, rev-vdW-DF2 and PBEsol a path between sites that is lower than the hop leads down into a rearranged structure, on the corrected potential. It wasn't counted as a hop, so the atom may well sink or react before it hops, and no rates are given.", "At the lowest site the atom lies within the top layers, with six or more of their atoms around it, so it is no ordinary adatom.", "In r²SCAN+rVV10 and HSE06+D3(BJ) the spin differs between a site and its saddle. The barrier assumes that it changes freely, and a crossing of the two states elsewhere on the path could lie higher.", "The methods give the adatom unlike spins at its lowest site, with 2.1 μB in r²SCAN+rVV10, 1.2 μB in rev-vdW-DF2, 0.4 μB in PBEsol and 2.2 μB in HSE06+D3(BJ)."]}, "run_times": ["r²SCAN+rVV10 relaxation of a clean slab (60 atoms): 108 s on 16 vCPUs (AMD EPYC).", "search for sites and paths on the learned potential PET-MAD-S v1.6.0 (61 atoms): 179 s on 8 vCPUs (Intel Xeon).", "r²SCAN+rVV10 single points that steer the search in the DFT code, 24 runs (61 atoms): 13 to 45 s each on one H100.", "search for sites and paths on the learned potential PET-OMat-S v1.0.0, corrected to the DFT points so far, 16 runs (61 atoms): 106 to 1,473 s each on 8 vCPUs (AMD EPYC, Intel Xeon).", "r²SCAN+rVV10 points that settle a minimum, and its search for lower states, in the DFT code, 8 runs (61 atoms): 35 to 67 s each on one H100.", "r²SCAN+rVV10 points that settle a saddle, and its search for lower states, in the DFT code, 6 runs (61 atoms): 37 to 103 s each on one H100.", "search for sites and paths on the learned potential PET-OMat-S v1.0.0, corrected to the DFT points so far (61 atoms): 565 s on 16 vCPUs (AMD EPYC).", "r²SCAN+rVV10 single point of a clean slab, with the search for lower states, in the DFT code (60 atoms): 151 s on 16 vCPUs (AMD EPYC).", "r²SCAN+rVV10 states of a free atom in the DFT code (1 atoms): 89 s on 8 vCPUs (AMD EPYC).", "r²SCAN+rVV10 single point of a clean slab, for its band edges, in the DFT code (60 atoms): 16 s on one H200.", "r²SCAN+rVV10 single points for the adatom's vibrations in the DFT code, 2 runs (61 atoms): 27 to 36 s each on one H100.", "rev-vdW-DF2 relaxation of a clean slab, 2 runs (60 atoms): 60 to 90 s each on 16 vCPUs (AMD EPYC).", "rev-vdW-DF2 single point of a clean slab, with the search for lower states, in the DFT code (60 atoms): 99 s on 16 vCPUs (AMD EPYC).", "rev-vdW-DF2 states of a free atom in the DFT code (1 atoms): 267 s on 8 vCPUs (AMD EPYC).", "rev-vdW-DF2 points that settle a minimum, and its search for lower states, in the DFT code, 5 runs (61 atoms): 40 to 78 s each on one H100.", "rev-vdW-DF2 points that settle a saddle, and its search for lower states, in the DFT code, 7 runs (61 atoms): 29 to 110 s each on one H100.", "rev-vdW-DF2 single points that steer the search in the DFT code, 8 runs (61 atoms): 16 to 31 s each on one H100.", "PBEsol relaxation of a clean slab, 2 runs (60 atoms): 11 to 75 s each on 16 vCPUs (AMD EPYC).", "PBEsol single point of a clean slab, with the search for lower states, in the DFT code (60 atoms): 97 s on 16 vCPUs (AMD EPYC).", "PBEsol states of a free atom in the DFT code (1 atoms): 28 s on 8 vCPUs (AMD EPYC).", "PBEsol points that settle a minimum, and its search for lower states, in the DFT code, 4 runs (61 atoms): 38 to 74 s each on one H100.", "PBEsol points that settle a saddle, and its search for lower states, in the DFT code, 5 runs (61 atoms): 36 to 59 s each on one H100.", "PBEsol single points that steer the search in the DFT code, 6 runs (61 atoms): 15 to 22 s each on one H100.", "HSE06+D3(BJ) single point of a clean slab, with the search for lower states, in the DFT code (60 atoms): 39 s on one H200.", "HSE06+D3(BJ) states of a free atom in the DFT code (1 atoms): 329 s on 8 vCPUs (AMD EPYC 9755).", "HSE06+D3(BJ) single point of a clean slab, for its band edges, in the DFT code (60 atoms): 11 s on one H200.", "HSE06+D3(BJ) single points, with the search for lower states, in the DFT code (61 atoms): 141 s on one H100."]}